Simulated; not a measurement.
{"formula": "Pr2O3", "space_group": "P-3m1", "property": "an insulator's quasiparticle gap, as photoemission measures it", "method": {"name": "a repeat of G₀W₀, starting from the crystal as relaxed in r²SCAN", "program": "Our DFT code for the ground state", "settings": {"start": "r²SCAN"}, "as_run": ["VASP couldn't repeat G₀W₀ from r²SCAN. VASP has no PAW file for GW of Pr."], "the_first_calculation_in_general": "One step of many-body perturbation theory corrects a starting functional's band edges for screened exchange and correlation. Excitons, phonons and spin–orbit coupling, which usually lower absorption edges, are left out. Started from r²SCAN it averaged 0.1 eV above 24 simple solids' measured gaps, and started from HSE06 0.3, scattering by 0.2. From r²SCAN, shallow filled d levels left gaps too narrow, by 1.4 eV in CuCl and 0.5 in ZnO, probably partly because our basis is incomplete. Our DFT code calculates the quasiparticle levels. Our own scripts extrapolate them in plane waves and k-points, interpolate the corrections onto the crystal's denser bands, and for heavy atoms may estimate spin–orbit coupling from its effect in r²SCAN.", "caveats": ["A structure of 1926 has it in P321. This is the accepted one, in P-3m1.", "Our PAW files hold the 4f electrons of Pr in the core, as those of a trivalent ion, so its 4f moments and levels are left out unless a method treats that shell by name."]}, "structure": {"cell": {"a": 3.895, "c": 6.087}, "sites": [["Pr", "2d", "1/3", "2/3", 0.2475], ["O", "1a", 0, 0, 0], ["O", "2d", "1/3", "2/3", 0.6453]], "relaxed_in": "r²SCAN", "starting_structure": "a calculated one from the Materials Project"}, "values": {}, "notes_on_the_results": {"notes": ["VASP couldn't repeat G₀W₀ from r²SCAN. VASP has no PAW file for GW of Pr."]}}